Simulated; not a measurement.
{"formula": "BaPt2CuGa4", "space_group": "R-3m", "property": "electric field gradients and quadrupole couplings", "method": {"name": "r²SCAN", "program": "dft", "known_error": "These runs use's own PAW data, which differ from the ground state's."}, "notes": ["The gradients are for atoms at rest. Vzz is the tensor's principal value of largest size. A coupling is the size of eQVzz/h, for the isotope's tabulated quadrupole moment Q (Stone, IAEA, INDC(NDS)-0833, 2021). A site's number counts its element's sites in the structure's order.", "Spin–orbit coupling is left out, which can move the gradients at and beside Pt. In our tests it moved some heavy elements' by next to nothing, and Bi's in Bi₂Se₃ by over half.", "We haven't compared a gradient at Pt with measurement, so the known error doesn't cover it."], "caution": "Some of these results are doubtful; see the notes after them.", "structure": {"cell": {"a": 4.295, "c": 28.919}, "sites": [["Ba", "3a", 0, 0, 0], ["Pt", "6c", 0, 0, 0.2251], ["Cu", "3b", 0, 0, 0.5], ["Ga", "6c", 0, 0, 0.1334], ["Ga", "6c", 0, 0, 0.4112]], "relaxed_in": "r²SCAN", "starting_structure": "a calculated one from the Alexandria database"}, "values": {"sites": {"Ba": {"Vzz_1e21_V_per_m2": -0.98, "asymmetry": 0.0, "isotope": "137Ba", "quadrupole_coupling_size_MHz": 5.61, "highest_NQR_line_MHz": 2.8}, "Pt": {"Vzz_1e21_V_per_m2": 6.56, "asymmetry": 0.0, "Vzz_axis": "along c (towards a neighbouring Ga)"}, "Cu": {"Vzz_1e21_V_per_m2": -0.58, "asymmetry": 0.0, "isotope": "63Cu", "quadrupole_coupling_size_MHz": 3.07, "highest_NQR_line_MHz": 1.54}, "Ga1": {"Vzz_1e21_V_per_m2": 4.56, "asymmetry": 0.0, "isotope": "69Ga", "quadrupole_coupling_size_MHz": 18.8, "highest_NQR_line_MHz": 9.42}, "Ga2": {"Vzz_1e21_V_per_m2": -0.72, "asymmetry": 0.0, "isotope": "69Ga", "quadrupole_coupling_size_MHz": 2.97, "highest_NQR_line_MHz": 1.48}}}, "ground_state": {"method": "r²SCAN", "program": "dft", "energy_above_hull_meV_per_atom": 100, "magnetic_order": "none"}, "notes_on_the_results": {"notes": ["By Löwdin's projections in the DFT code, Pt's d orbitals hold 9.02 electrons, and dxy + dx²−y² − (dxz + dyz)/2 − dz² is −0.06, with z along the axis of Vzz. These counts move charge from anions to cations, so they compare only between sites with like neighbours, and to about 0.03 electron. A positive imbalance makes Vzz more positive, but uneven p orbitals, which aren't counted, often outweigh it.", "The gradient at Pt is what is left of large parts that cancel.", "At Ba, Cu, Ga1 and Ga2, a coarser mesh of k-points may change the gradient by up to a quarter, or by 0.04 × 10²¹ V/m² where it is small."]}, "run_times": {"this_property": ["r²SCAN single point with electric field gradients (8 atoms, 3,200 k-points): 52 s on 4 vCPUs (Intel Xeon).", "r²SCAN single point with electric field gradients on a coarser k-mesh as a check (8 atoms, 1,350 k-points): 46 s on 4 vCPUs (Intel Xeon).", "r²SCAN single point (8 atoms, 722 k-points): 36 s on 4 vCPUs (Intel Xeon).", "Together these used 8.9 vCPU-minutes."]}}